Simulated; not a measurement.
{"formula": "Sn4As3", "space_group": "R-3m", "property": "relaxed structure and ground state", "method": {"name": "revPBE", "program": "dft", "in_general": "The crystal is relaxed with density functional theory in a plane-wave PAW code, using revPBE, a GGA functional, with spin. DFT starts from a learned potential's guess (PET-MAD or PET-OMat) where that lies near the starting structure, and from the starting structure too where the guess goes far. A few collinear magnetic orders are tried wherever a moment survives, and the relaxation keeps the starting symmetry unless such an order lowers it. All this is at 0 K, for perfectly ordered crystals, without zero-point energy, spin–orbit coupling, a Hubbard U or long-range dispersion forces."}, "values": {"volume_Å3_per_atom": 26.8, "density_g_per_cm3": 6.19, "formation_energy_eV_per_atom": -0.034, "band_gap_eV": 0.0, "magnetic_order": "none"}, "structure": {"cell": {"a": 4.177, "c": 37.243}, "sites": [["Sn", "6c", 0, 0, 0.1344], ["Sn", "6c", 0, 0, 0.2897], ["As", "3a", 0, 0, 0], ["As", "6c", 0, 0, 0.4297]], "relaxed_in": "revPBE", "starting_structure": "a calculated one from the Materials Project", "before_relaxation": {"space_group": "R-3m", "cell": {"a": 4.113, "c": 36.492}, "sites": [["Sn", "6c", 0, 0, 0.1352], ["Sn", "6c", 0, 0, 0.2891], ["As", "3a", 0, 0, 0], ["As", "6c", 0, 0, 0.43]]}}, "measured": ["Measured at an unlisted temperature: a = 4.083 Å and c = 36.002 Å (Philosophical Magazine, Serie 7 20, 913, 1935; COD 1010003). Cells that old were often given in kX units, and so may be 0.2% too short. The relaxed volume is 8.3% larger. Only the cell is compared, since that entry's coordinates are uncertain."], "notes_on_the_results": {"notes": ["Relaxed Sn₄As₃: space group R-3m, 7 atoms in the primitive cell, 26.80 Å³ per atom, 6.19 g/cm³", "Neighbours: Sn1 has 3 As at 2.80 Å and 3 Sn at 3.40 Å. Sn2 has 6 As (3 at 2.91 and 3 at 3.11 Å) [SnAs₆ octahedron, angles 84 to 92°]. As1 has 6 Sn at 2.91 Å. As2 has 6 Sn (3 at 2.80 and 3 at 3.11 Å).", "The strongest bonds, judged by their lengths, form layers, and the shortest contact between those is Sn–Sn at 3.40 Å.", "Formation energy: −0.034 eV per atom, from grey Sn (space group Fd-3m) and grey As (space group R-3m).", "Magnetism: no moments survive from a start with parallel spins.", "Band gap (revPBE): none, so it is a metal. The density of states at the Fermi level, averaged over about 0.1 eV, is 0.31 per eV per atom."]}, "run_times": {"this_calculation": ["The learned potential PET-MAD, first guess at the structure, which DFT may not use (7 atoms): 8 s on 4 vCPUs (AMD EPYC).", "revPBE single point, 3 runs (7 atoms): from 6 s (196 k-points, spin-polarised, light settings) to 21 s (64 k-points, spin-polarised) on 4 vCPUs (Intel Xeon), summing to 46 s.", "revPBE relaxation (7 atoms, 256 k-points, 7 steps): 50 s on 4 vCPUs (Intel Xeon).", "revPBE relaxation (7 atoms, 675 k-points, 6 steps): 20 s on 16 vCPUs (Intel Xeon).", "revPBE single point with band energies (7 atoms, 338 k-points, bands at 144 k-points): 16 s on 4 vCPUs (Intel Xeon).", "Together these used 13 vCPU-minutes."]}}